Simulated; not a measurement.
{"title": "A matched pair for the selective deposition of B-doped Si or SiGe: B₂H₆, with no inhibitor, on Cl-terminated Si and on SiO₂", "precursor": "B₂H₆ [diborane]", "series": ["Selective deposition: B₂H₆ [diborane], with no inhibitor, on two surfaces. The first is each member in turn, and the second is amorphous SiO₂ with 4.1 OH per nm²", "Selective deposition: each precursor, with no inhibitor, on two surfaces. The first is Si(100)-(2×1), with one Cl on each dimer atom, and the second is amorphous SiO₂ with 4.1 OH per nm²"], "method": "Plane-wave PAW DFT, on periodic slabs. Learned potentials quenched any glass and proposed the poses and paths, and r²SCAN+rVV10 refined the lowest, so it gives the structures, bond lengths and charges. The other functionals' energies are single points on those structures, with hybrids only where the slab has a gap. A lower pose or path may exist, and only a few sorts of first reaction were searched.", "known_errors": "Such calculations failed our test of whether they predict a measured selectivity. A kinetic rule, which we fixed beforehand, turned their energies into a call of growth on one surface, on the other, or with no selectivity. It was right for 22 of 50 published cases (44%), where always saying “no selectivity” is right for 25. Of the 25 selective cases it got 6 and had 3 backwards, and it called 9 of the other 25 selective. Where all the functionals agreed it was right for 19 of 38. On 24 further cases it got 11, as does that same guess. This tests the slabs, the energies and that rule together, and says nothing of any one energy's accuracy. The simpler comparisons of rates that are given here weren't tested themselves, and neither they nor the methods' agreement should be read as a forecast of whether or where a film grows. Each surface is one small, ideal patch, which is taken to stay as it is. A rate is that of the most reactive site that was found, however scarce, so a face with few such sites can seem as reactive as one with many. Steps, grain boundaries, dirt, later reactions, the precursor's decomposition in the gas and the growth of nuclei are left out, so a ratio of first steps' rates isn't a film's selectivity. This method's transition states missed our check against measurements: r²SCAN+rVV10 put 18 of 19, mostly of small molecules on silicon and metals, lower against the gas than experiments do, and was off by 0.38 eV on average (76% of their mean size, or 3.7 decades in a rate at 250 °C), and rev-vdW-DF2 by 0.30 eV (59%). A second check judged r²SCAN+rVV10's mean errors by pass marks that we fixed beforehand. Its measurements are mostly of small molecules, and its desorptions mostly of weakly bound ones, near 200 K. The 55 free-energy barriers to desorption from metals were 22% off, mostly too high, which passes, but is no better than guessing one value for all (rev-vdW-DF2 was 30% off, mostly too low, and misses). Without Au and Ag r²SCAN+rVV10's error is 32%, which would miss. The 31 on bare oxides and graphite were 18% off, which passes (rev-vdW-DF2 was 29% off, and misses). The 20 prefactors of desorption were 1.5 decades off, mostly too high, which only just passes, but is no better than guessing one value for all. The 16 free-energy barriers to a first reaction on metals were 26% off, mostly too low, which misses (rev-vdW-DF2 was 26% off, mostly too low, and misses). The 14 free-energy barriers to a layer's decomposition on metals were 51% off, mostly too high, which misses, and is no better than guessing one value for all (rev-vdW-DF2 was 50% off, and misses). The worst was four times too high, in a perfect layer that left its fragments no free site, and 3 more layers gave no value. The 10 chances that a precursor reacts at a collision were 4.2 decades off, too high in 8, which misses, and is no better than guessing one value for all (rev-vdW-DF2 was 4.0 decades off, too high in 8, and misses). About half of those references are our estimates from the dose that saturates a face, whereas the calculation is for its best site. The 12 chances that H₂ or CH₄ reacts at a collision with a metal were 1.6 decades off, too high in 12, which passes (rev-vdW-DF2 was 1.0 decades off, too high in 10, and passes). The 43 full layers' densities were 27% off, which misses. On metals the outcome was right for 42 of 43 molecules that react on heating, and 18 of 27 that leave whole, which misses. Another 5 of its slowest cases hadn't ended. No rate was checked for a precursor of Mo, Ru or Hf, on a native oxide, or for any precursor on a layer. The SiO₂ slab isn't in its lowest form. The values here count from the slab as it was prepared, unless they say otherwise.", "definitions": "Energies are electronic ones, in eV, with no zero-point term. A binding energy, a top and a reaction energy count from the surface and the molecule apart, and are negative where they lie lower. A reaction's top is its highest saddle, or what stands in for one, and its products may lie higher still. Its barrier is that top above the whole molecule's bound state, as it's given. No barrier was searched between that state and the gas or a path's start, so the desorption barrier is taken as the binding's size. A reaction's values are those of the site where its path was followed, and its product may lie lower at another. A table of the fastest reaction's rates takes each method's own fastest at each temperature. A star marks what is bound to the surface, and ·H a molecule or ligand that has taken up a hydrogen.", "rates": {"about": "Rates are by transition-state theory, from each named method's energies on r²SCAN+rVV10's structures, with a value for each temperature. The spread is the range of the methods' logarithms. rev-vdW-DF2 and optB88-vdW are close kin, so their agreement shows little. Gases are ideal, with their translation, rigid rotation, symmetry number and spin. Calculated vibrations are r²SCAN+rVV10's harmonic ones, of the whole molecule and of the surface's light atoms that it engages. A small imaginary one counts as real, and any under 50 cm⁻¹ is raised to that. Every site is taken to cover 0.2 nm², to match the calculated one, to ignore its neighbours and to trap each molecule that strikes it while it's empty. Desorption follows from that by detailed balance. “At once” marks a constant over kT/h, about 10¹³ s⁻¹, where this theory fails and no spread is given. A reaction's rate is how fast an unreacted site is converted for good, if that were its only reaction. A product can fall back until its by-product leaves, or until a further step uses it up, which is assumed to take a second. Only the time that a site spends unreacted is counted, so a rate can exceed that step's. The rate includes the wait for a molecule, so it can't exceed the collisions, and methods that all reach that limit may still differ on the barrier. Tunnelling, other conformers and a weakly bound molecule's free gliding are left out, so the spread isn't the whole error. These are single steps on an ideal face, and not rates of growth.", "celsius": [400, 500, 600], "pressures_Pa": {"precursor": 10}}, "surfaces": {"Cl-terminated Si": {"is": "Si(100)-(2×1), with one Cl on each dimer atom", "slab's_band_edges_from_the_vacuum_eV": {"r²SCAN+rVV10": {"highest_filled": -6.22, "lowest_empty": -4.71}, "HSE06-D3(BJ)": {"highest_filled": -6.55, "lowest_empty": -4.6}}}, "SiO₂": {"is": "amorphous SiO₂ with 4.1 OH per nm²", "note": "This is one patch of 1.5 nm² of one glass, whose sites differ from each other and from other patches'. It has strained small rings, and hollows about 5 Å deep.", "slab's_band_edges_from_the_vacuum_eV": {"r²SCAN+rVV10": {"highest_filled": -8.15, "lowest_empty": -1.93}, "HSE06-D3(BJ)": {"highest_filled": -9.09, "lowest_empty": -1.75}}}}, "precursor_on_the_clean_surfaces": {"Cl-terminated Si": {"cell": "1.18 nm², 80 atoms before the gas, 2×2 k-points and 510 eV", "whole_molecule": {"held_by": "no bond or hydrogen bond, going by distances", "shortest_distances_Å": {"its B to the face's Cl": 3.39}, "binding_energy_eV": {"r²SCAN+rVV10": -0.19, "rev-vdW-DF2": -0.17, "optB88-vdW": -0.25, "HSE06-D3(BJ)": -0.2, "ωB97M-V": -0.21, "spread": "0.08 eV (42%)"}, "vibrations": "calculated", "desorption": {"log10_rate_constant_per_second": {"r²SCAN+rVV10": ["at once", "at once", "at once"], "rev-vdW-DF2": ["at once", "at once", "at once"], "optB88-vdW": [13.1, 13.2, 13.2], "HSE06-D3(BJ)": ["at once", "at once", "at once"], "ωB97M-V": ["at once", "at once", "at once"]}}}, "fastest_reaction_by_r²SCAN+rVV10_at_500_C": {"equation": "Cl* + B₂H₆ → H* + B₂H₅Cl", "sort": "a swap of its H for the face's Cl", "lengths_at_its_top_Å": {"Cl–Si, parting": 2.44, "B–H, parting": 1.37, "B–Cl, forming": 2.08, "H–Si, forming": 1.65}, "barrier_eV": {"r²SCAN+rVV10": 1.87, "rev-vdW-DF2": 1.77, "optB88-vdW": 1.86, "HSE06-D3(BJ)": 1.86, "ωB97M-V": 2.06, "spread": "0.29 eV (16%)"}, "top_eV": {"r²SCAN+rVV10": 1.68, "rev-vdW-DF2": 1.6, "optB88-vdW": 1.61, "HSE06-D3(BJ)": 1.66, "ωB97M-V": 1.85, "spread": "0.25 eV (15%)"}, "reaction_energy_with_the_by_product_in_the_gas_eV": {"r²SCAN+rVV10": 0.27, "rev-vdW-DF2": 0.26, "optB88-vdW": 0.31, "HSE06-D3(BJ)": 0.32, "ωB97M-V": 0.31, "spread": "0.06 eV (22%)"}, "desorption_barrier_of_the_by_product_eV": {"r²SCAN+rVV10": 0.24, "rev-vdW-DF2": 0.25, "optB88-vdW": 0.36, "HSE06-D3(BJ)": 0.31, "ωB97M-V": 0.29, "spread": "0.12 eV (50%)"}, "vibrations": "calculated", "log10_prefactor_per_second_at_500_C": 11.2}, "log10_rate_of_the_fastest_reaction_per_site_per_second": {"r²SCAN+rVV10": [-11.3, -9.6, -8.3], "rev-vdW-DF2": [-10.7, -9.1, -7.8], "optB88-vdW": [-10.8, -9.1, -7.9], "HSE06-D3(BJ)": [-11.1, -9.5, -8.2], "ωB97M-V": [-12.5, -10.7, -9.2], "spread": [1.8, 1.6, 1.4]}, "other_reactions": [{"equation": "B₂H₆ → B₂H₅* + H*, opening one of the face's Si–Si bonds", "r²SCAN+rVV10": {"top_eV": 2.43, "reaction_energy_eV": 0.9}, "notes_on_the_results": {"doubts": ["At 500 °C its product mostly falls back."]}}]}, "SiO₂": {"cell": "1.45 nm², 101 atoms before the gas, 1×1 k-points and 540 eV", "whole_molecule": {"held_by": "no bond or hydrogen bond, going by distances", "shortest_distances_Å": {"its B to the face's H": 2.43}, "bader_charge_of_the_bound_molecule_e": 0.02, "binding_energy_eV": {"r²SCAN+rVV10": -0.38, "rev-vdW-DF2": -0.39, "optB88-vdW": -0.52, "HSE06-D3(BJ)": -0.44, "ωB97M-V": -0.41, "spread": "0.14 eV (37%)"}, "vibrations": "calculated", "desorption": {"log10_prefactor_per_second_at_500_C": 14.1, "log10_rate_constant_per_second": {"r²SCAN+rVV10": [12.5, 12.7, 12.8], "rev-vdW-DF2": [12.4, 12.7, 12.8], "optB88-vdW": [11.5, 11.8, 12.1], "HSE06-D3(BJ)": [12.0, 12.3, 12.5], "ωB97M-V": [12.2, 12.5, 12.7], "spread": [1.0, 0.9, 0.7]}}}, "fastest_reaction_by_r²SCAN+rVV10_at_500_C": {"equation": "O–H* + B₂H₆ → O–BH₂* + BH₃* + H₂, with further changes of bonds", "sort": "exchange of its H with the face's O–H", "lengths_at_its_top_Å": {"O–H, parting": 0.97, "B–H, parting": 1.71, "H–H, forming": 2.11, "B–O, forming": 1.73}, "barrier_eV": {"r²SCAN+rVV10": 0.89, "rev-vdW-DF2": 0.92, "optB88-vdW": 0.97, "HSE06-D3(BJ)": 0.95, "ωB97M-V": 0.98, "spread": "0.09 eV (10%)"}, "top_eV": {"r²SCAN+rVV10": 0.51, "rev-vdW-DF2": 0.53, "optB88-vdW": 0.46, "HSE06-D3(BJ)": 0.51, "ωB97M-V": 0.56, "spread": "0.10 eV (20%)"}, "reaction_energy_with_the_by_product_in_the_gas_eV": {"r²SCAN+rVV10": 0.11, "rev-vdW-DF2": 0.05, "optB88-vdW": -0.16, "HSE06-D3(BJ)": 0.19, "ωB97M-V": -0.04, "spread": "0.35 eV (318%)"}, "the_same_with_the_product_settled_to_a_lower_form_which_the_rates_do_not_use_eV": {"r²SCAN+rVV10": -0.09, "rev-vdW-DF2": -0.18, "optB88-vdW": -0.37, "HSE06-D3(BJ)": -0.01, "ωB97M-V": -0.22, "spread": "0.36 eV"}, "desorption_barrier_of_the_by_product_eV": {"r²SCAN+rVV10": 0.18, "rev-vdW-DF2": 0.17, "optB88-vdW": 0.13, "HSE06-D3(BJ)": 0.24, "ωB97M-V": 0.07, "spread": "0.17 eV (94%)"}, "vibrations": "calculated", "log10_prefactor_per_second_at_500_C": 11.1, "notes_on_the_results": {"doubts": ["Bonds other than its own changed too, and the energies include that."]}}, "log10_rate_of_the_fastest_reaction_per_site_per_second": {"r²SCAN+rVV10": [-3.3, -2.7, -2.3], "rev-vdW-DF2": [-3.5, -2.9, -2.4], "optB88-vdW": [-2.9, -2.4, -1.9], "HSE06-D3(BJ)": [-3.3, -2.7, -2.2], "ωB97M-V": [-3.7, -3.1, -2.6], "spread": [0.8, 0.7, 0.7]}}}, "comparison": {"about": "These are calculated steps on ideal slabs, and no forecast of whether or where a film grows, even where the methods agree. A rule that we built on such steps called 22 of 50 published cases of selective deposition rightly (44%), where always saying “no selectivity” gets 25. What follows comes from the same states as the rates above. The precursor's uptake is how often an empty site gains it for at least a second. Where the bound molecule stays that long, every collision is assumed to count, less any that a calculated saddle before that state turns back. Otherwise it's the collisions times the chance of its likeliest reaction that leaves its central atom there. It has a range where a product can fall back or carry that atom off, or where the whole molecule, if it ignored its neighbours, would fill most sites but leaves within a second, as the further step that uses that state up takes a second or no time. Where r²SCAN+rVV10 has a by-product leave within that second, its calculated exit is the further step, and gives no range.", "log10_of_the_precursor's_uptake_on_Cl-terminated Si_over_that_on_SiO₂": {"r²SCAN+rVV10": ["-15.6 to -8.0", "-15.2 to -6.9", "-15.0 to -6.0"], "rev-vdW-DF2": ["-15.2 to -7.2", "-14.9 to -6.2", "-14.6 to -5.4"], "optB88-vdW": ["-15.2 to -7.8", "-14.9 to -6.8", "-14.7 to -5.9"], "HSE06-D3(BJ)": ["-15.5 to -7.9", "-15.2 to -6.8", "-14.9 to -5.9"], "ωB97M-V": ["-14.9 to -8.8", "-14.0 to -7.6", "-13.8 to -6.7"], "spread": [1.6, 1.4, 1.3]}, "at_500_C": "By r²SCAN+rVV10, on Cl-terminated Si the precursor is taken up by reacting (B₂H₆ → B₂H₅* + H*, opening one of the face's Si–Si bonds), at under 10^-10 s⁻¹, or at about 10^-10 s⁻¹ if the product of another path (Cl* + B₂H₆ → H* + B₂H₅Cl), which can fall back or desorb, is used up at once. On SiO₂ the precursor is taken up by reacting (O–H* + B₂H₆ → O–BH₂* + BH₃* + H₂, with further changes of bonds), at about 10^-3 s⁻¹. Its calculated uptake is at least tenfold faster on SiO₂ by all 5 methods."}}